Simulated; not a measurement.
{"formula": "LuH2", "space_group": "Fm-3m", "property": "relaxed structure and formation energy", "method": {"name": "r²SCAN", "program": "dft", "known_error": "On compounds other than oxides and halides in our tests, it missed measured formation enthalpies by 0.06 eV per atom and volumes by 1.6% on average. Its competing phases and elements may have used any of our builds. Put on one zero, their energies agreed within 0.13 meV per atom in nine of ten, but about one magnetic run in fifty ended in another state."}, "notes": ["A learned potential took the relaxation's first steps, and DFT finished it. No distortion of lower symmetry was looked for, except any that an order of spins or orbitals brings, so the crystal may be unstable against one.", "The hull is built from a list of measured and predicted phases of these elements, in the same method. Most of those were relaxed by a learned potential and then loosely by DFT, which in a few left the potential's cell as it was.", "The states at the Fermi level are averaged over about 0.1 eV.", "The formation energy leaves out zero-point energy, which matters with so much hydrogen.", "The formation energy is relative to hcp Lu (ferromagnetic in r²SCAN, unlike the real metal; the moments lower that metal by about 25 meV per Lu atom) and H₂ molecules.", "Our list of phases has no other structure of this formula, so none was compared."], "structure": {"cell": {"a": 4.993}, "sites": [["Lu", "4a", 0, 0, 0], ["H", "8c", 0.25, 0.25, 0.25]], "relaxed_in": "r²SCAN", "before_relaxation": {"source": "a measured one from the Crystallography Open Database", "space_group": "Fm-3m", "cell": {"a": 5.033}, "sites": [["Lu", "4a", 0, 0, 0], ["H", "8c", 0.25, 0.25, 0.25]]}}, "values": {"formation_energy_eV_per_atom": -0.758, "energy_above_hull_meV_per_atom": 0, "cohesive_energy_eV_per_atom": 3.76, "band_gap_eV": 0.0, "states_at_fermi_level_per_eV_per_atom": 0.18, "unenhanced_sommerfeld_coefficient_mJ_per_K2_per_mol_of_atoms": 0.43, "density_g_per_cm3": 9.45, "volume_Å3_per_atom": 10.37, "magnetic_order": "none", "dimensions_of_bonding": 3, "is_polar": false, "nearest_neighbours_Å": {"Lu–H": 2.16}, "neighbours": {"Lu": "8 H at 2.16 Å and 12 Lu at 3.53 Å [LuH₈ cube]", "H": "4 Lu at 2.16 Å"}, "lowest_mixture_of_other_formulas": [{"formula": "Lu10H21", "space_group": "P-1", "share_of_atoms": 0.984, "formation_energy_eV_per_atom": -0.743, "structure_is_by_analogy": true}, {"formula": "Lu", "share_of_atoms": 0.016}], "energy_above_that_mixture_meV_per_atom": -27}, "measured": ["Measured at an unlisted temperature: a = 5.033 Å (Wyckoff, Crystal Structures, volume 1, 1963; COD 9009021). The relaxed volume is 2.4% smaller.", "The measured highest Raman-active phonon that isn't an LO mode is about 1200 cm⁻¹, by Raman spectroscopy, on powders and polycrystals (quoted by Li et al., arXiv:2304.07966, 2023).", "The measured resistivity is about 9.3 μΩ cm, at room temperature, by the four-probe method, on a single large grain (Wang et al., arXiv:2304.00558, 2023).", "The measured Sommerfeld coefficient is 2.1 mJ/K² per mole of formula units, with about 5% of lutetium metal in the powder, below 7 K, from the heat capacity, on cold-pressed powders (Wang et al., arXiv:2304.00558, 2023).", "Measured: Sommerfeld coefficient 0.7 mJ/(K² mol of atoms) (with about 5% of lutetium metal in the powder, below 7 K, from the heat capacity, on cold-pressed powders).", "Measured: band gap 0 eV (cubic fluorite, metallic, no gap).", "Measured: density 9.22 g/cm³ (fluorite).", "Measured: formation enthalpy -0.719 eV/atom.", "Measured: formation enthalpy -208 kJ/mol.", "Measured: formation enthalpy -49.5 kcal/mol, or -0.716 eV/atom (from dissociation pressures).", "Measured: volume 10.62 Å³/atom (diffraction)."], "notes_on_the_results": {"notes": ["Through its 8 H, Lu shares edges with 12 Lu.", "The relaxed crystal is itself among the listed phases, one from the Materials Project, and the Materials Project or the COD lists a sample in its space group.", "No lower state came from starting with parallel spins."]}, "run_times": {"relaxation_and_ground_state": ["r²SCAN single point, 4 runs (3 atoms): from 3 s (10×10×10 k-mesh, light settings) to 4 s (10×10×10 k-mesh, spin-polarised, light settings) on 4 vCPUs (Intel Xeon), summing to 15 s.", "r²SCAN relaxation, 2 runs (3 atoms): 4 s (11×11×11 k-mesh, 4 steps) and 9 s (19×19×19 k-mesh, 5 steps) on 4 vCPUs (Intel Xeon).", "r²SCAN single point with band energies (3 atoms, 11×11×11 k-mesh, bands at 232 k-points): 5 s on 4 vCPUs (Intel Xeon).", "Together these used 2.2 vCPU-minutes."]}}